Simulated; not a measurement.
{"formula": "La2AuIn8", "space_group": "P4/mmm", "property": "relaxed structure and formation energy", "method": {"name": "r²SCAN", "program": "dft", "known_error": "On alloys and other crystals with few anions or none in our tests, it missed measured formation enthalpies by 0.05 eV per atom and volumes by 1.5% on average. Its competing phases and elements may have used any of our builds. Put on one zero, their energies agreed within 0.13 meV per atom in nine of ten, but about one magnetic run in fifty ended in another state."}, "notes": ["A learned potential took the relaxation's first steps, and DFT finished it. No distortion of lower symmetry was looked for, except any that an order of spins or orbitals brings, so the crystal may be unstable against one.", "The values with spin–orbit coupling rest on a further run, with no atom moved. All the others leave it out.", "The hull is built from a list of measured and predicted phases of these elements, in the same method. Most of those were relaxed by a learned potential and then loosely by DFT, which in a few left the potential's cell as it was.", "In our tests the cohesive energies of 22 transition metals missed by 0.4 eV per atom on average, and a compound carries its elements' errors in proportion.", "The states at the Fermi level are averaged over about 0.1 eV.", "A label such as In1 counts that element's sites, in the structure's order.", "The formation energy is relative to double hcp La, fcc Au and tetragonal In.", "Our list of phases has no other structure of this formula, so none was compared."], "values": {"formation_energy_eV_per_atom": -0.501, "energy_above_hull_meV_per_atom": 20, "cohesive_energy_eV_per_atom": 3.27, "band_gap_eV": 0.0, "states_at_fermi_level_per_eV_per_atom": 0.43, "unenhanced_sommerfeld_coefficient_mJ_per_K2_per_mol_of_atoms": 1.02, "density_g_per_cm3": 8.04, "volume_Å3_per_atom": 26.17, "magnetic_order": "none", "formation_energy_with_spin_orbit_eV_per_atom": -0.508, "band_gap_with_spin_orbit_eV": 0.0, "states_at_fermi_level_with_spin_orbit_per_eV_per_atom": 0.42, "dimensions_of_bonding": 3, "is_polar": false, "nearest_neighbours_Å": {"Au–In": 2.87, "In–In": 3.12, "La–In": 3.31}, "neighbours": {"La": "12 In (4 at 3.31, 4 at 3.37 and 4 at 3.41 Å)", "Au": "8 In at 2.87 Å [cube]", "In1": "4 La at 3.37 Å and 8 In (4 at 3.39 and 4 at 3.41 Å) [cuboctahedron]", "In2": "8 In (4 at 3.29 and 4 at 3.39 Å) and 4 La at 3.41 Å [cuboctahedron]", "In3": "2 Au at 2.87 Å, 7 In (1 at 3.12, 2 at 3.29 and 4 at 3.41 Å) and 2 La at 3.31 Å"}, "shortest_distances_of_other_pairs_Å": {"La–Au": 3.83}, "lowest_mixture_of_other_formulas": [{"formula": "LaIn3", "space_group": "P6_3/mmc", "share_of_atoms": 0.727, "formation_energy_eV_per_atom": -0.598, "structure_is_by_analogy": true}, {"formula": "AuIn2", "space_group": "Fm-3m", "share_of_atoms": 0.273, "formation_energy_eV_per_atom": -0.312, "structure_is_from": "the Materials Project"}], "energy_above_that_mixture_meV_per_atom": 20}, "structure": {"cell": {"a": 4.822, "c": 12.379}, "sites": [["La", "2g", 0, 0, 0.3096], ["Au", "1a", 0, 0, 0], ["In", "2e", 0, 0.5, 0.5], ["In", "2h", 0.5, 0.5, 0.3072], ["In", "4i", 0, 0.5, 0.1261]], "relaxed_in": "r²SCAN", "before_relaxation": {"source": "a calculated one from the Alexandria database", "space_group": "P4/mmm", "cell": {"a": 4.84, "c": 12.477}, "sites": [["La", "2g", 0, 0, 0.3083], ["Au", "1a", 0, 0, 0], ["In", "2e", 0, 0.5, 0.5], ["In", "2h", 0.5, 0.5, 0.3095], ["In", "4i", 0, 0.5, 0.1275]]}}, "notes_on_the_results": {"notes": ["The relaxed crystal is itself among the listed phases, one from Alexandria.", "No moments survive from a start with parallel spins."]}, "run_times": {"relaxation_and_ground_state": ["The learned potential PET-MAD, first guess at the structure, which DFT may not use (11 atoms): 17 s on 4 vCPUs (AMD EPYC).", "r²SCAN single point, 4 runs (11 atoms): from 9 s (100 k-points, light settings) to 20 s (300 k-points) on 4 vCPUs (AMD EPYC), summing to 54 s.", "r²SCAN relaxation (11 atoms, 128 k-points, 5 steps): 12 s on 16 vCPUs (AMD EPYC).", "r²SCAN single point with band energies (11 atoms, 144 k-points, bands at 102 k-points): 12 s on 16 vCPUs (AMD EPYC).", "r²SCAN single point with density of states (11 atoms, 72 k-points, 576-point k-mesh for the density of states): 18 s on 4 vCPUs (AMD EPYC).", "r²SCAN+SOC single point with density of states (11 atoms, 72 k-points, 576-point k-mesh for the density of states): 28 s on 16 vCPUs (AMD EPYC).", "Together these used 20 vCPU-minutes."]}}